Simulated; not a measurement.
{"formula": "Ca4GeP4", "space_group": "P4_2/nmc", "property": "doping limits", "method": {"name": "r²SCAN supercells of the charged native defects, at one k-point, corrected for their size, and set against HSE06's band edges", "program": "VASP 6.6.1, with our DFT code for the band edges and the permittivity, and pydefect 0.10.1 for the correction", "known_error": "Where two crystals' limits differed by 0.75 eV or more, the one with the lower value had reached the higher measured carrier density in 26 of 26 p-type pairs, mostly against three oxides, and 36 of 47 n-type ones, and in wide gaps the limits can be too hopeful by 0.7 eV or more."}, "notes": ["A limit is the Fermi level at which the first of these native defects costs nothing, and says nothing of whether a dopant dissolves or is shallow."], "caution": "The crystal's structure or ground state is in some doubt; see the notes after the results.", "structure": {"origin_choice": 2, "cell": {"a": 8.295, "c": 6.191}, "sites": [["Ca", "8g", 0.25, 0.0184, 0.5696], ["Ge", "2a", 0.75, 0.25, 0.75], ["P", "8g", 0.25, 0.517, 0.0369]], "relaxed_in": "r²SCAN", "starting_structure": "a calculated one from the Alexandria database"}, "values": {"host_band_gap_eV": 0.81, "p_type_limit_above_valence_band_eV": -0.04, "n_type_limit_below_conduction_band_eV": -0.53, "growth_for_these_limits": "the best for each doping"}, "ground_state": {"method": "r²SCAN", "program": "our DFT code", "energy_above_hull_meV_per_atom": 26, "magnetic_order": "none"}, "notes_on_the_results": {"notes": ["The limits are from vacancies of Ca, Ge and P; interstitial Ca, Ge and P; the antisites P on Ca, P on Ge, Ca on P, Ge on Ca, Ca on Ge and Ge on P. Net charges are in brackets, with any spin. With its electrons paired, each is taken at its usual charges, or, if it has none, at growing charges of both signs, up to one that is too great for it, and beyond 4 only as far as its ions' full charges lead. Unpaired electrons are tried where one of those states has a level for them. A listed state needn't be the defect's stable one anywhere in the gap, and at a high charge may include carriers that the host traps beside it. The supercell has 54 atoms, and its images lie 10.4 Å apart. There, at one mean-value k-point, away from Γ, VASP relaxed 67 defect structures with PBEsol, and then, with r²SCAN, each defect's best at each charge that it held. A relaxation stops, often at its first step in the second functional, once it is predicted to gain under 4 meV more in the first or 8 meV in the second, and that gain is counted. One that runs out of steps may have up to 50 meV left. The size correction (after Kumagai and Oba) uses a static permittivity of 15.6 to 17.4 by axis, from our DFT code's perturbation theory with r²SCAN. That functional gives this crystal a direct gap of only 0.42 eV, so the permittivity is a rough one, from a coarse k-mesh that avoids the points of high symmetry.", "Aligned by the mean electrostatic potential, HSE06's valence-band top lies 0.26 eV below r²SCAN's, and its conduction-band bottom 0.12 eV above r²SCAN's, whose gap is 0.43 eV with the supercell's settings. The chemical potentials are bounded by the crystal's competing phases, calculated in our DFT code with r²SCAN at 0 K. Any lower form of its own formula is ignored. These energies put the crystal 21 meV per atom above its competing phases of other formulas, which is within the functional's error, so it is taken as level with them, which narrows the chemical potentials' range or fixes them.", "p-type limit: −0.04 eV, counted from the valence-band top into the gap, and so inside the band. Only with the Fermi level there would the P vacancy (2+, spin 1/2) and interstitial Ge (4+) cost nothing. By HSE06's edges that is too near the edge to tell whether p-type doping is hindered. This is with chemical potentials, counted from the elements at 0 K, of −1.72 eV for Ca, 0.00 eV for Ge and −0.85 eV for P, in equilibrium with elemental Ge and solid CaP from the Materials Project.", "In that growth, with the Fermi level at the valence-band top, the formation energies, in the order in which the donors would pin it, are 0.07 eV for the P vacancy (2+, spin 1/2), 0.14 eV for interstitial Ge (4+), 0.26 eV for the P vacancy (3+), 0.13 eV for the P vacancy (+), 0.47 eV for interstitial Ge (3+, spin 1/2), 1.22 eV for Ge on Ca (3+, spin 1/2), 0.41 eV for P on Ge (+), 0.84 eV for Ge on Ca (2+), 1.37 eV for Ca on P (3+), 1.46 eV for interstitial P (3+), 1.04 eV for interstitial Ge (2+), 1.32 eV for interstitial Ca (2+), 1.58 eV for interstitial P (2+, spin 1/2), 1.36 eV for interstitial P (+) and 2.12 eV for P on Ca (+). Where a defect costs more at a greater charge, by these energies it never takes that charge with the Fermi level in the gap. Around the P vacancy (2+, spin 1/2), its nearest Ge (at first 2.34 Å away) moves about 0.1 Å inwards.", "n-type limit: −0.53 eV, counted from the conduction-band bottom into the gap, and so inside the band. Only with the Fermi level there would the Ge vacancy (4−) cost nothing. This is with chemical potentials, counted from the elements at 0 K, of −1.68 eV for Ca, 0.00 eV for Ge and −0.89 eV for P, in equilibrium with elemental Ge, solid CaP from the Materials Project and solid CaGe₂ from the Materials Project.", "In that growth, with the Fermi level at the conduction-band bottom, the formation energies, in the order in which the acceptors would pin it, are 2.11 eV for the Ge vacancy (4−), 2.23 eV for the Ge vacancy (3−, spin 1/2), 3.20 eV for P on Ca (3−), 2.26 eV for the Ca vacancy (2−), 1.19 eV for Ge on P (−), 2.48 eV for Ca on Ge (2−), 2.52 eV for interstitial P (−) and 3.35 eV for P on Ca (−). Around the Ge vacancy (4−), its 4 nearest P (at first 2.34 Å away) move about 0.2 Å outwards.", "P on Ca (3+), P on Ca (2+), Ca on P (5+) and Ca on P (4+) are left out, since each doesn't hold that charge here, and takes electrons from the valence band or from distant atoms. Ca on P (+), the P vacancy (3−), the P vacancy (−), the P vacancy (2−), interstitial P (3−), interstitial P (2−), P on Ca (5−), P on Ca (2−), P on Ca (4−) and Ca on P (−) are left out, since each doesn't hold that charge here, and gives electrons to the conduction band or to distant atoms. Whether a defect holds a charge was tested only in PBEsol or r²SCAN, so a state that is left out might be held with the Fermi level between r²SCAN's band edge and HSE06's. Both limits lie beyond r²SCAN's own band edges, so such a state could pin the Fermi level sooner. A hole or an electron in a wide orbital that is made of a band's own states is taken to move with that band's edge from r²SCAN to HSE06. The formation energies above include that change, which is 0.26 eV for interstitial P (2+, spin 1/2), 0.25 eV for interstitial Ge (2+), 0.12 eV for interstitial Ge (3+, spin 1/2), 0.26 eV for Ge on Ca (3+, spin 1/2) and 0.26 eV for the Ge vacancy (3−, spin 1/2).", "The remaining notes are on the crystal's structure and ground state.", "The crystal lies 26 meV per atom above another structure of this formula, one built by analogy with a form of Ca₄SiP₄, in space group P-43n.", "In r²SCAN, a gap as narrow as this crystal's is often half the real one, or less."]}, "run_times": {"this_property": ["Our DFT code, r²SCAN single point (18 atoms, 24 k-points): 12 s on 4 vCPUs (AMD EPYC).", "Our DFT code, HSE06 single point with band energies (18 atoms, 54 k-points, bands at 2 k-points): 2.9 min on 16 vCPUs (AMD EPYC).", "Our DFT code, r²SCAN single point with band energies (18 atoms, 54 k-points, bands at 4 k-points): 13 s on 4 vCPUs (AMD EPYC).", "Our DFT code, r²SCAN DFPT permittivity and Born charges with their ground state (18 atoms, 36 k-points): 2.4 min on 16 vCPUs (AMD EPYC).", "Our DFT code, r²SCAN DFPT Γ-point phonons with their ground state (18 atoms, 36 k-points): 11 min on 16 vCPUs (AMD EPYC).", "pydefect, finite-size charge corrections, 90 runs: 1 to 3 s each on 4 vCPUs, summing to 3.0 min.", "Its runs, timed or not, include those on the perfect crystal, and any on an element, but not those behind its hull of competing phases."]}}